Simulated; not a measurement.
{"formula": "Cd3O2S", "space_group": "Cc", "property": "band gap under pressure", "method": {"name": "r²SCAN, from cells of slightly less and more volume with the shape and atoms relaxed, at 0 K", "program": "dft", "known_error": "In our tests of r²SCAN on nine mostly stiff crystals without moments, the gap's dE/d ln V was on average 1.0 eV from the measured one and its dE/dP 7 meV per GPa, though a soft crystal's error per GPa can be many times that."}, "notes": ["The remaining notes are on the crystal's structure and ground state.", "The gap of an oxide of Zn, Cd, In or tetravalent Sn in r²SCAN is often half the real one."], "caution": "Some of these results are doubtful; see the notes after them.", "values": {"gap_slope_with_pressure_meV_per_GPa": 9.5, "gap_slope_with_log_volume_eV": -0.84, "least_direct_gap_slope_with_log_volume_eV": -0.84, "hydrostatic_bulk_modulus_GPa": 87.7}, "structure": {"cell": {"a": 6.493, "b": 11.371, "c": 6.449, "beta": 108.76}, "sites": [["Cd", "4a", 0, 0.0804, 0], ["Cd", "4a", 0.0561, 0.2263, 0.5059], ["Cd", "4a", 0.0568, 0.3956, 0.0427], ["O", "4a", 0.4116, 0.2587, 0.6427], ["O", "4a", 0.4101, 0.4185, 0.1387], ["S", "4a", 0.4112, 0.0903, 0.1324]], "relaxed_in": "r²SCAN", "starting_structure": "a calculated one from the Alexandria database"}, "ground_state": {"method": "r²SCAN", "program": "dft", "energy_above_hull_meV_per_atom": 88, "band_gap_eV": 0.42, "magnetic_order": "none"}, "notes_on_the_results": {"notes": ["With 2% less and more volume (steps of 0.02 in ln V), and the shape and atoms relaxed, the pressure changes by +1.83 and −1.68 GPa, which is a bulk modulus of 87.7 GPa. Each 1% of volume changes a by 0.36%, b by 0.27% and c by 0.40%, and the angles too.", "The r²SCAN gap changes by +17 meV when squeezed and by −17 meV when stretched, so dE/d ln V is −0.84 eV and dE/dP is 9.5 meV per GPa.", "The gap stays direct, so the least direct gap has nearly the same slope.", "A slope of under 1 eV in the volume is within the method's error, so even its sign is unsure."]}, "run_times": {"this_property": ["r²SCAN relaxation in a fixed cell, 9 runs (12 atoms, 192 k-points): from 20 s (2 steps) to 33 s (4 steps) on 16 vCPUs (AMD EPYC), summing to 3.7 min.", "r²SCAN single point with band energies, 3 runs (12 atoms, bands at 58 k-points): from 12 s to 14 s (both of those: 108 k-points) on 16 vCPUs (AMD EPYC), summing to 38 s.", "Together these used 70 vCPU-minutes."]}}